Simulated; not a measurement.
{"formula": "RbLiAg2Br4", "space_group": "I222", "property": "band gap", "method": {"name": "HSE06, without phonons or spin–orbit coupling, but for the values that name the coupling", "program": "dft", "known_error": "In our tests on 80 compounds of Cu or Ag, HSE06 missed the measured gap by 0.35 eV on average, and was usually too narrow."}, "notes": ["HSE06's band edges were sought on its k-mesh, at points where the ground state's bands lie at or near their edges, and where its own levels pointed to a narrower gap. So a place that symmetry doesn't fix is usually taken from those bands, and is only rough.", "Coordinates of k are in the reciprocal axes of the conventional cell."], "values": {"band_gap_eV": 2.51, "gap_type": "indirect", "valence_top_at": "zone-boundary point k = (0, 0, 1)", "conduction_bottom_at": "Γ", "least_direct_gap_eV": 3.68, "least_direct_gap_at": "near k = (0, 0, 0.38)", "band_gap_with_spin_orbit_eV": 2.5}, "structure": {"cell": {"a": 7.149, "b": 7.616, "c": 8.293}, "sites": [["Rb", "2a", 0, 0, 0], ["Li", "2c", 0, 0, 0.5], ["Ag", "4j", 0, 0.5, 0.1762], ["Br", "8k", 0.2076, 0.1967, 0.3368]], "relaxed_in": "r²SCAN+rVV10", "starting_structure": "a calculated one from the Alexandria database"}, "ground_state": {"method": "r²SCAN+rVV10", "program": "dft", "energy_above_hull_meV_per_atom": 27, "band_gap_eV": 1.75, "magnetic_order": "none"}, "notes_on_the_results": {"notes": ["The gap with spin–orbit coupling is HSE06's, less the 0.01 eV that the coupling takes from the gap in r²SCAN on this structure."]}, "run_times": {"this_property": ["HSE06 single point with band energies (8 atoms, 45 k-points, bands at 2 k-points): 16 s on 16 vCPUs (Intel Xeon).", "r²SCAN single point, 2 runs (8 atoms): 8 s (45 k-points) and 30 s (192 k-points) on 4 vCPUs (Intel Xeon).", "r²SCAN single point with band energies, 2 runs (8 atoms, 45 k-points): 14 s (bands at 16 k-points) and 26 s (bands at 51 k-points) on 4 vCPUs (Intel Xeon).", "r²SCAN+SOC single point with band energies (8 atoms, 45 k-points, with a search for the band edges over many further k-points): 12 s on 16 vCPUs (AMD EPYC).", "Together these used 13 vCPU-minutes.", "Of these, the runs added for a study of the band edges with spin–orbit coupling (methods run: r²SCAN, r²SCAN+SOC) used 8.4 vCPU-minutes.", "A calculation may also rest on runs that weren't added for it."]}}